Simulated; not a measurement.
{"formula": "AlV4S8", "space_group": "F-43m", "property": "an insulator's band gap by Slater's half-occupation idea, a semilocal stand-in for GW", "method": {"name": "the DFT-1/2 method, starting from the crystal as relaxed in r²SCAN", "program": "VASP 6.6.1; Quantum ESPRESSO 7.5 for the free atoms' tabulated potentials", "run_in": "PBEsol-1/2", "in_general": "Ferreira, Marques and Teles's method (2008) adds to PBEsol the change in an atom's potential on losing half an electron, cut off to give the widest gap. It is self-consistent, without spin–orbit coupling. Quantum ESPRESSO's atomic code gives that change in the potential, and VASP the levels. Our own scripts trim the change, add it to the PAW data, choose the shells and radii, and find the band edges.", "caveats": ["The ground state's runs didn't search the filling of the open d or f shell, so a state of lower energy, perhaps with a gap, may have been missed.", "Its base functional and its rule for d shells were kept here partly because the alternatives overshot measured gaps further, and this crystal may have been among those compared."]}, "caution": "Some of these results are doubtful; see the notes after them.", "structure": {"cell": {"a": 9.701}, "sites": [["Al", "4a", 0, 0, 0], ["V", "16e", 0.3939, 0.3939, 0.3939], ["S", "16e", 0.1346, 0.1346, 0.1346], ["S", "16e", 0.6284, 0.6284, 0.6284]], "relaxed_in": "r²SCAN", "starting_structure": "a calculated one from the Materials Project"}, "values": {"band_gap_in_PBEsol-1/2_in_eV": 0, "excess_of_the_least_direct_gap_over_the_band_gap_in_PBEsol-1/2_in_eV": null}, "notes_on_the_results": {"notes": ["Band gap in PBEsol-1/2, by VASP, on the structure and in the magnetic order that r²SCAN gave: none, as correcting V 3d doesn't open one. It began from free atoms with the ground state's moments, so a shell that has a choice of orbitals may have filled others than the ground state's.", "In plain PBEsol, the valence top's projection on the atoms' orbitals is 93% V d.", "The radius was scanned on a coarser k-mesh, where plain PBEsol gives no gap, and its bands overlap by at least 0.14 eV. With V 3d's potential cut off at any of 7 radii from 0.49 to 2.36 Å, there is no gap.", "The method is poor for magnets. In our tests the gaps of Fe₂O₃, MnO and NiO lay 0.6, 1.6 and 3.3 eV under the measured ones, Cr₂O₃'s wasn't widened, and CoO's and EuO's stayed closed. Both spins have the same correction here, but Doumont, Tran and Blaha (2019) did little better on the first five with one that depends on the spin.", "Band gap in r²SCAN itself, by our DFT code in the ground state: none, as the valence and conduction bands overlap, by at least 0.33 eV.", "Moments within atomic spheres in PBEsol-1/2: V 0.18 μB (r²SCAN has 1.15)."], "on_the_method": {"caveats": ["Band gap in PBEsol-1/2, by VASP, on the structure and in the magnetic order that r²SCAN gave: none, as correcting V 3d doesn't open one. It began from free atoms with the ground state's moments, so a shell that has a choice of orbitals may have filled others than the ground state's.", "The method is poor for magnets. In our tests the gaps of Fe₂O₃, MnO and NiO lay 0.6, 1.6 and 3.3 eV under the measured ones, Cr₂O₃'s wasn't widened, and CoO's and EuO's stayed closed. Both spins have the same correction here, but Doumont, Tran and Blaha (2019) did little better on the first five with one that depends on the spin."]}}, "run_times": {"this_calculation": ["VASP, PBEsol-1/2 ground state and band-edge search, with the coarser runs that choose the correction (13 atoms, 5×5×5 k-mesh, spin-polarised): 16 min on 16 vCPUs (AMD EPYC)."]}}